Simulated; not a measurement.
{"formula": "Ca2MnAs2", "space_group": "Ibam", "property": "lattice thermal conductivity", "of": {"temperature_K": 300}, "method": {"name": "the phonons' Boltzmann equation with three-phonon, four-phonon and isotope scattering but none by spins, and wave-like tunnelling between branches, on forces from r²SCAN", "program": "The DFT code, phono3py 4.13 and FourPhonon 1.3, with our own scripts for the force constants", "known_error": "In our test of r²SCAN near 300 K on 44 crystals that are bonded in three dimensions, it lay typically 13% above single crystals' measured values and 50% above polycrystals', and one in ten was off by a factor of 2. None of those was a metal or a magnet, or held hydrogen."}, "notes": ["The crystal is taken as perfectly ordered, and any mixing of its elements on one kind of site, as in a solid solution, would usually lower the conductivity, and greatly if their masses differ widely.", "The conductivity is a mean over directions, for the perfect lattice as it is at 0 K, whether or not that survives to this temperature.", "The force constants were fitted to the forces in 64 randomly displaced supercells, with Born charges found by perturbation theory with PBEsol+U, on the crystal as relaxed in that, with a U of 3.9 eV on Mn.", "The strongest bonds set the cubic forces' share, which says little of a loosely held atom.", "The carriers' medians are weighted by the heat that each mode carries, and that of the free path needn't be the product of the other two. These medians follow whichever modes still carry the heat, so more scattering can raise them.", "Branches are counted from the lowest at each wavevector.", "The phonons' mesh has 990 wavevectors, and a listed mode's share of the heat is that of all its equivalent wavevectors together. The modes nearest Γ also stand for the longer waves that the mesh misses, so their shares, and those of the lowest frequencies, depend on the mesh.", "Tunnelling between branches is in the conductivity, and is left out of the shares of the heat and of the medians.", "The heat capacity and the diffusivity too are the vibrations' alone.", "Wavevectors q are in the reciprocal axes of the conventional cell.", "The remaining notes are on the crystal's structure and ground state.", "r²SCAN can choose the wrong magnetic order, or give one to a crystal that really has none."], "caution": "The crystal's structure or ground state is in some doubt; see the notes after the results.", "structure": {"cell": {"a": 6.591, "b": 12.15, "c": 6}, "sites": [["Ca", "8j", 0.1796, 0.3583, 0], ["Mn", "4a", 0, 0, 0.25], ["As", "8j", 0.2259, 0.1148, 0]], "relaxed_in": "r²SCAN", "starting_structure": "a calculated one from the Alexandria database"}, "values": {"conductivity_W_per_m_K": 3.3, "conductivity_by_axis_W_per_m_K": {"a": 3.2, "b": 2.5, "c": 4.2}, "isotopically_pure_conductivity_W_per_m_K": 3.3, "conductivity_in_100_nm_grains_W_per_m_K": 2.2, "conductivity_by_axis_within_one_100_nm_grain_W_per_m_K": {"a": 2.2, "b": 1.5, "c": 3.0}, "frequency_below_which_heat_is_carried_in_100_nm_grains_cm-1": {"50%": 61, "90%": 160}, "percent_of_heat_by_the_lowest_three_branches_in_100_nm_grains": 68, "lattice_thermal_diffusivity_mm2_per_s": 2.0, "isochoric_heat_capacity_MJ_per_m3_K": 1.64, "heat_carriers": {"median_free_path_nm": 35, "median_speed_km_per_s": 2.6, "median_lifetime_ps": 11, "percent_of_heat_capacity_that_carries_half_the_heat": 0.85}, "frequency_below_which_heat_is_carried_cm-1": {"50%": 46, "90%": 132}, "percent_of_heat_by_frequency_cm-1": {"0 to 20": 15, "20 to 40": 29, "40 to 60": 20, "60 to 80": 14, "80 to 100": 7, "100 to 120": 3, "120 to 140": 2, "140 to 160": 2, "160 to 180": 2, "over 180": 4}, "percent_of_heat_by_branch": {"1": 26, "2": 28, "3": 25, "4": 3, "5": 3, "6": 1, "7 to 30": 14}, "modes_that_carry_the_most_heat": [{"branch": 2, "at": "q = (0, 1/5, 0)", "equivalent_wavevectors": 2, "frequency_cm-1": 15, "speed_km_per_s": 2.7, "lifetime_ps": 180, "percent_of_heat": 2.8}, {"branch": 3, "at": "q = (1/9, 1/5, 1/11)", "equivalent_wavevectors": 8, "frequency_cm-1": 46, "speed_km_per_s": 4.7, "lifetime_ps": 20, "percent_of_heat": 2.8}, {"branch": 1, "at": "q = (0, 0, 1/11)", "equivalent_wavevectors": 2, "frequency_cm-1": 14, "speed_km_per_s": 2.8, "lifetime_ps": 160, "percent_of_heat": 2.4}, {"branch": 2, "at": "q = (1/9, 0, 1/11)", "equivalent_wavevectors": 4, "frequency_cm-1": 21, "speed_km_per_s": 2.8, "lifetime_ps": 84, "percent_of_heat": 2.3}, {"branch": 1, "at": "q = (0, 1/5, 0)", "equivalent_wavevectors": 2, "frequency_cm-1": 15, "speed_km_per_s": 2.6, "lifetime_ps": 160, "percent_of_heat": 2.2}, {"branch": 3, "at": "q = (0, 1/5, 1/11)", "equivalent_wavevectors": 4, "frequency_cm-1": 35, "speed_km_per_s": 4.6, "lifetime_ps": 29, "percent_of_heat": 2.2}, {"branch": 3, "at": "q = (1/9, 0, 0)", "equivalent_wavevectors": 2, "frequency_cm-1": 23, "speed_km_per_s": 4.0, "lifetime_ps": 56, "percent_of_heat": 1.9}, {"branch": 1, "at": "q = (1/9, 0, 0)", "equivalent_wavevectors": 2, "frequency_cm-1": 15, "speed_km_per_s": 2.6, "lifetime_ps": 130, "percent_of_heat": 1.9}], "heat_capacity_weighted_anharmonic_linewidth_percent_of_frequency": 1.6, "cubic_forces_at_classical_thermal_displacements_percent_of_harmonic": 19, "four_phonon_percent_of_heat_carrying_phonons_scattering": 7, "tunnelling_percent_of_conductivity": 5}, "ground_state": {"method": "r²SCAN", "program": "dft", "energy_above_hull_meV_per_atom": 0, "magnetic_order": "antiferromagnetic"}, "notes_on_the_results": {"notes": ["The forces are those of the antiferromagnetic state that was calculated, at 0 K. Its spins then have less symmetry than the crystal, so the fit averages the force constants over their domains, and misses the harmonic forces by 0.5%. Heat that the spins carry is left out, and so is their scattering of phonons. That scattering would lower the lattice's part, above all where the spins are disordered. In our test at 300 K, MnF₂, MnO and MnTe, and NiO and Fe₂O₃ with a U, came out at 0.7 to 1.4 times their measured conductivities, but Cr₂O₃ at 3.4 times.", "The conductivity would be 8% higher without four-phonon scattering, and unchanged in the relaxation-time approximation.", "Our own correction for the longest sound waves, which phono3py's mesh samples poorly, gives 13% of the conductivity.", "The grains' walls are taken to scatter every phonon. The conductivity in grains includes 0.17 W/(m K) of tunnelling, which was calculated again with the walls' scattering added to the modes' widths. The values by axis within one grain include tunnelling.", "Tunnelling isn't calculated again for the mean values without four-phonon scattering and with one isotope of each element, but is held at 0.17 W/(m K).", "By the fitted force constants, the lowest optical mode at Γ is 98 cm⁻¹, with 94% of its kinetic energy on As; and the lowest mode of the waves that double the cell, at q = (1/2, 1/2, 0), is 44 cm⁻¹, with 39% of its kinetic energy on As, 33% on Mn and 28% on Ca. A mode can be low because its atoms are heavy, so these shares needn't show which atom is held most loosely.", "A separate calculation of its harmonic spectrum, by frozen waves, found no imaginary mode at its own wavevectors.", "The remaining notes are on the crystal's structure and ground state.", "Without a U, the gap in r²SCAN of a compound with moments on an open d shell can be several times too narrow."]}, "run_times": {"this_property": ["Drawing of randomly displaced supercells: 1 s on 4 vCPUs (Intel Xeon).", "r²SCAN single point, 68 runs (spin-polarised): from 21 s (60 atoms, 6 k-points) to 3.2 min (100 atoms, 2×2×2 k-mesh) on 16 vCPUs, summing to 74 min.", "PBEsol+U single point (20 atoms, 25 k-points, spin-polarised): 18 s on 4 vCPUs (AMD EPYC).", "PBEsol+U single point (20 atoms, 100 k-points, spin-polarised): 9 s on 16 vCPUs (AMD EPYC).", "PBEsol+U relaxation (20 atoms, 25 k-points, spin-polarised, 6 steps): 13 s on 16 vCPUs (AMD EPYC).", "PBEsol+U single point with band energies, 2 runs (20 atoms, 100 k-points, spin-polarised): 22 s (bands at 19 k-points) and 39 s (bands at 65 k-points) on 16 vCPUs (AMD EPYC).", "PBEsol+U DFPT permittivity and Born charges with their ground state (20 atoms, 64 k-points, further k-points of its own for the field's response, spin-polarised): 2.5 min on 16 vCPUs (AMD EPYC).", "phono3py and FourPhonon, phonon Boltzmann transport with three-phonon scattering and randomly sampled four-phonon processes, after a fit of force constants to given forces (10 atoms, 990 three-phonon q-points): 3.0 min on 16 vCPUs (Intel Xeon).", "Together these used 22 vCPU-hours."]}}